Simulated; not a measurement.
{"formula": "CaNbGe", "space_group": "P4/nmm", "property": "plasma frequency and Fermi velocity", "method": {"name": "r²SCAN", "program": "The DFT code and BoltzTraP2 26.3.1", "known_error": "In our tests on 28 metals, its plasma frequencies missed the measured ones by 13% in the median and were mostly too high, most of all in the magnets Fe and FeSn, at 1.7 and 2.6 times the measured."}, "notes": ["BoltzTraP2 interpolated the bands from 369 irreducible k-points. The sums over the Fermi surface are at 300 K, without spin–orbit coupling. The plasma frequency is Drude's, unscreened. All electrons are taken to have one mean free path λ, which isn't calculated. Correlations that make electrons heavier are left out."], "structure": {"origin_choice": 2, "cell": {"a": 4.068, "c": 8.001}, "sites": [["Ca", "2c", 0.25, 0.25, 0.3442], ["Nb", "2a", 0.75, 0.25, 0], ["Ge", "2c", 0.25, 0.25, 0.7655]], "relaxed_in": "r²SCAN", "starting_structure": "a calculated one from the Alexandria database"}, "values": {"plasma_frequency_eV": 3.49, "rms_fermi_velocity_1e5_m_per_s": 4.42, "resistivity_times_mean_free_path_1e-16_ohm_m2": 21.3, "lowest_plasma_frequency_eV": 1.04, "highest_plasma_frequency_eV": 4.21, "resistivity_times_mean_free_path_along_best_axis_1e-16_ohm_m2": 15.4, "resistivity_times_mean_free_path_along_worst_axis_1e-16_ohm_m2": 89.5}, "ground_state": {"method": "r²SCAN", "program": "dft", "energy_above_hull_meV_per_atom": 70, "magnetic_order": "none"}, "notes_on_the_results": {"notes": ["The plasma frequency is 4.21 eV in the ab plane and 1.04 along c, with a root mean square of 3.49. On their own k-mesh, these sums have 0.53 states per eV and atom at the Fermi level.", "The resistivity times λ is 15.4 × 10⁻¹⁶ Ω m² in the ab plane and 89.5 along c, with a harmonic mean of 21.3."]}, "run_times": {"this_property": ["r²SCAN single point with band energies, 2 runs (6 atoms, 384 k-points): 10 s (bands at 65 k-points) and 10 s (bands at 160 k-points) on 4 vCPUs (AMD EPYC).", "r²SCAN single point with band energies, 3 runs (6 atoms, 384 k-points): from 7 s (bands at 320 k-points) to 8 s (bands at 369 k-points) on 16 vCPUs (AMD EPYC), summing to 23 s.", "BoltzTraP2, band interpolation and Boltzmann transport, 3 runs (6 atoms, 4 bands): from 5 s (65 irreducible k-points) to 6 s (369 irreducible k-points) on 4 vCPUs (AMD EPYC), summing to 16 s.", "Together these used 8.5 vCPU-minutes."]}}